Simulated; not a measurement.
{"material": "amorphous Al₀.₆Mg₀.₄O₁.₃ on Si", "family": "amorphous insulators on silicon, germanium and other cubic channels", "design": {"channel": "Si", "host": "Al", "guest": "Mg", "share": 0.4, "nitrogen": 0}, "what": "one cell of amorphous Al₀.₆Mg₀.₄O₁.₃", "formula": "Al34Mg23O74", "method": "Quenched from the melt with the learned potential PET-MAD, which also gave the vibrations, and relaxed with its cell in r²SCAN (our DFT code). The gap with vibrations is from one snapshot, so its difference from the gap at rest is noisy. A gap is at Γ. It passes over one filled level for every 20 anions, and up to as many empty ones that are spread over fewer than ten atoms. The optical permittivity is from r²SCAN in VASP.", "check_against_measurements": {"summary": "This method failed its check, against internal photoemission from one group on 12 channels and photoemission from seven groups on silicon. Between channels, a change in the insulator's conduction edge over the channel's valence edge was 0.68 eV off (root mean square), where 0.5 was allowed and predicting no change gives 0.70. A change of insulator was 0.69 eV off for electrons, against 0.64, and 0.87 for holes, against 0.92. Without silica, both were about twice as far off as predicting no change. Against internal photoemission, the conduction edges of insulators other than silica lay 0.5 eV too low on silicon, on average, and 0.5 eV too high on germanium. Barriers for holes were 0.7 eV too high on average, and Al₂O₃'s and HfO₂'s on silicon 0.9 to 2.3 eV too high. Nine of the alloy channels weren't compared, SiGe among them. The channel's gap, which the barrier for electrons subtracts, is unchecked, as are the density, the permittivity and the bonds.", "properties": {}}, "caveats": ["By our own rule, a cell is partly crystallised if its cations' strongest Bragg peak is over half a perfect crystal's. Glassy ones have 0.15 to 0.4 of it, and some lie between.", "The hybrid's gaps of these glasses can miss those of real films by about 2 eV either way. Silica's is 9.9 eV against a measured 8.9 (Afanas'ev and Stesmans, 2000)."], "quench_ps": 14.1, "partly_crystallised": false, "density_g_cm3": 2.774, "optical_permittivity_zz": 2.628, "gap_ev": {"r2scan": 3.892, "hse06": 4.944, "dielectric_dependent_pbe0": 6.946, "dielectric_dependent_pbe0_with_vibrations": 6.434}, "cations": {"Al": {"anions_around": 4.059, "median_bond_angstrom": 1.771}, "Mg": {"anions_around": 4.391, "median_bond_angstrom": 2.005}}, "largest_force_left_ev_angstrom": 0.016, "structure_from_learned_potential": {"lattice_angstrom": [[11.68, 0.0, 0.0], [0.0, 11.68, 0.0], [0.0, 0.0, 11.68]], "sites_fractional": [["Mg", 0.7555, 0.8273, 0.6235], ["O", 0.8871, 0.8756, 0.2794], ["Al", 0.939, 0.4158, 0.6826], ["Mg", 0.7383, 0.9553, 0.8265], ["O", 0.12, 0.1594, 0.2223], ["O", 0.8116, 0.5812, 0.107], ["Al", 0.9915, 0.0477, 0.93], ["O", 0.1892, 0.7397, 0.9127], ["O", 0.2167, 0.5737, 0.0694], ["O", 0.3507, 0.5487, 0.332], ["Mg", 0.7773, 0.5428, 0.5601], ["Mg", 0.8072, 0.0925, 0.0781], ["Al", 0.1124, 0.6331, 0.3696], ["O", 0.4927, 0.7575, 0.7324], ["O", 0.4514, 0.1867, 0.9518], ["O", 0.4102, 0.6145, 0.8764], ["Al", 0.2247, 0.4319, 0.7333], ["Al", 0.2336, 0.2286, 0.1576], ["O", 0.0948, 0.9719, 0.8466], ["O", 0.8603, 0.283, 0.6605], ["Mg", 0.6439, 0.7463, 0.4029], ["Mg", 0.8223, 0.0462, 0.5527], ["Al", 0.6008, 0.2446, 0.9381], ["O", 0.352, 0.7483, 0.0897], ["Mg", 0.3298, 0.5336, 0.499], ["Mg", 0.1962, 0.7293, 0.6232], ["Al", 0.3435, 0.9009, 0.0766], ["O", 0.0266, 0.7051, 0.6688], ["O", 0.7084, 0.393, 0.1887], ["O", 0.0104, 0.4471, 0.0576], ["Al", 0.4539, 0.2257, 0.3181], ["Al", 0.7246, 0.4562, 0.8413], ["O", 0.4569, 0.9048, 0.5446], ["O", 0.1577, 0.5415, 0.4839], ["Al", 0.9458, 0.5954, 0.0435], ["O", 0.6611, 0.1867, 0.8142], ["O", 0.7684, 0.7857, 0.7859], ["O", 0.9091, 0.0881, 0.4191], ["O", 0.3268, 0.938, 0.9318], ["Al", 0.3183, 0.2473, 0.9093], ["O", 0.6907, 0.1567, 0.5231], ["O", 0.8108, 0.3577, 0.9169], ["O", 0.5538, 0.5734, 0.155], ["O", 0.4863, 0.2558, 0.6401], ["O", 0.0694, 0.4254, 0.7716], ["Mg", 0.4678, 0.4605, 0.8824], ["Al", 0.7428, 0.2717, 0.2648], ["Mg", 0.9698, 0.2133, 0.3238], ["O", 0.97, 0.6775, 0.4073], ["O", 0.8285, 0.5174, 0.7326], ["Mg", 0.1645, 0.7464, 0.1246], ["Al", 0.1815, 0.8583, 0.3633], ["Al", 0.5738, 0.4262, 0.1403], ["O", 0.7155, 0.9599, 0.1302], ["Al", 0.2145, 0.878, 0.8525], ["Al", 0.3042, 0.6559, 0.9753], ["Mg", 0.6004, 0.7406, 0.8667], ["O", 0.6564, 0.172, 0.0547], ["O", 0.7005, 0.5959, 0.8902], ["Mg", 0.4236, 0.6595, 0.2277], ["O", 0.3159, 0.3872, 0.8502], ["Mg", 0.8395, 0.3804, 0.0852], ["O", 0.9904, 0.0255, 0.0762], ["O", 0.2821, 0.1653, 0.7893], ["O", 0.2744, 0.8559, 0.7155], ["Al", 0.6789, 0.6536, 0.1265], ["Al", 0.0969, 0.0174, 0.18], ["O", 0.3516, 0.3106, 0.3972], ["O", 0.6741, 0.9444, 0.3798], ["O", 0.2815, 0.1142, 0.5529], ["Al", 0.3474, 0.2061, 0.6587], ["Al", 0.824, 0.6528, 0.8211], ["O", 0.4413, 0.5063, 0.6348], ["Al", 0.1292, 0.4834, 0.154], ["Al", 0.6236, 0.0839, 0.4055], ["O", 0.5932, 0.9298, 0.9018], ["O", 0.9028, 0.8849, 0.5259], ["O", 0.7216, 0.9854, 0.6657], ["O", 0.6716, 0.4073, 0.5562], ["O", 0.4592, 0.03, 0.7196], ["Mg", 0.0875, 0.6352, 0.8082], ["Mg", 0.8299, 0.2103, 0.8235], ["O", 0.207, 0.9211, 0.1382], ["Mg", 0.1324, 0.1132, 0.7662], ["O", 0.4732, 0.1034, 0.4156], ["Al", 0.7682, 0.2924, 0.5302], ["Al", 0.6039, 0.9036, 0.0482], ["O", 0.728, 0.6947, 0.5314], ["Mg", 0.2166, 0.2546, 0.4763], ["Mg", 0.5997, 0.1177, 0.6753], ["O", 0.0831, 0.9601, 0.3231], ["O", 0.4761, 0.3586, 0.2305], ["Al", 0.7434, 0.8911, 0.2561], ["O", 0.5946, 0.4172, 0.7814], ["O", 0.2301, 0.3762, 0.1959], ["Al", 0.5458, 0.3949, 0.6417], ["Al", 0.3461, 0.4125, 0.2852], ["O", 0.934, 0.4675, 0.5404], ["Al", 0.4026, 0.7938, 0.4573], ["Mg", 0.4583, 0.0308, 0.8829], ["Al", 0.3977, 0.6353, 0.7111], ["O", 0.4907, 0.7436, 0.3539], ["O", 0.2069, 0.2461, 0.0086], ["O", 0.0636, 0.5085, 0.291], ["O", 0.6148, 0.1862, 0.291], ["Al", 0.9881, 0.759, 0.535], ["O", 0.3155, 0.9092, 0.394], ["O", 0.8608, 0.2247, 0.1795], ["Al", 0.3728, 0.0178, 0.4829], ["O", 0.3679, 0.1694, 0.2014], ["O", 0.1276, 0.8058, 0.4925], ["O", 0.6231, 0.7576, 0.0365], ["O", 0.4769, 0.9634, 0.1065], ["O", 0.7195, 0.7375, 0.2523], ["Mg", 0.8955, 0.706, 0.2565], ["O", 0.2406, 0.5854, 0.724], ["O", 0.3482, 0.6945, 0.5564], ["O", 0.2515, 0.3293, 0.6265], ["Al", 0.948, 0.9502, 0.3905], ["O", 0.5601, 0.3837, 0.9964], ["O", 0.9489, 0.6346, 0.9006], ["Al", 0.0444, 0.4442, 0.4385], ["O", 0.8187, 0.3033, 0.3904], ["Mg", 0.5087, 0.1284, 0.117], ["O", 0.8438, 0.0529, 0.9066], ["O", 0.0143, 0.1869, 0.86], ["Al", 0.4247, 0.8864, 0.6913], ["Mg", 0.0651, 0.3314, 0.9317], ["O", 0.0126, 0.6868, 0.1371], ["O", 0.0724, 0.3017, 0.4241], ["O", 0.195, 0.7288, 0.2902]]}, "structure_after_r2scan": {"lattice_angstrom": [[11.511, 0.158, -0.02], [0.158, 11.702, -0.06], [-0.02, -0.06, 11.824]], "sites_fractional": [["Mg", 0.7558, 0.8277, 0.6256], ["O", 0.8904, 0.8757, 0.2815], ["Al", 0.9397, 0.4122, 0.6784], ["Mg", 0.7399, 0.9534, 0.8285], ["O", 0.1195, 0.1619, 0.2208], ["O", 0.8084, 0.5734, 0.1003], ["Al", 0.9927, 0.0485, 0.9308], ["O", 0.1889, 0.7421, 0.9128], ["O", 0.2193, 0.5748, 0.0694], ["O", 0.3414, 0.5514, 0.3316], ["Mg", 0.7727, 0.5416, 0.5602], ["Mg", 0.8093, 0.0917, 0.0789], ["Al", 0.121, 0.6297, 0.3665], ["O", 0.4934, 0.7544, 0.7326], ["O", 0.4485, 0.1847, 0.9531], ["O", 0.4096, 0.6149, 0.8755], ["Al", 0.2235, 0.433, 0.7333], ["Al", 0.2317, 0.23, 0.155], ["O", 0.0952, 0.972, 0.845], ["O", 0.862, 0.2798, 0.6576], ["Mg", 0.6484, 0.7517, 0.4013], ["Mg", 0.825, 0.0465, 0.5575], ["Al", 0.5978, 0.2416, 0.9421], ["O", 0.3521, 0.7482, 0.0899], ["Mg", 0.3324, 0.5324, 0.4992], ["Mg", 0.1952, 0.7342, 0.6229], ["Al", 0.3448, 0.8999, 0.0763], ["O", 0.025, 0.7106, 0.6666], ["O", 0.7069, 0.3924, 0.19], ["O", 0.0114, 0.4486, 0.0552], ["Al", 0.4542, 0.2265, 0.3175], ["Al", 0.7265, 0.4547, 0.8403], ["O", 0.4605, 0.9015, 0.5457], ["O", 0.159, 0.5405, 0.4828], ["Al", 0.9434, 0.5949, 0.0394], ["O", 0.6596, 0.1864, 0.8181], ["O", 0.7669, 0.7837, 0.7846], ["O", 0.9112, 0.0901, 0.4256], ["O", 0.3287, 0.9366, 0.933], ["Al", 0.3146, 0.2489, 0.9091], ["O", 0.6905, 0.155, 0.5238], ["O", 0.8164, 0.3579, 0.9167], ["O", 0.5516, 0.574, 0.1554], ["O", 0.487, 0.2537, 0.6432], ["O", 0.0682, 0.4211, 0.7688], ["Mg", 0.4671, 0.4599, 0.8831], ["Al", 0.7426, 0.2717, 0.2652], ["Mg", 0.9706, 0.214, 0.3272], ["O", 0.9752, 0.6764, 0.4065], ["O", 0.8278, 0.5145, 0.731], ["Mg", 0.1621, 0.7496, 0.1248], ["Al", 0.181, 0.8608, 0.3655], ["Al", 0.5704, 0.4261, 0.1408], ["O", 0.7197, 0.9571, 0.128], ["Al", 0.2168, 0.8777, 0.8532], ["Al", 0.3045, 0.6564, 0.9765], ["Mg", 0.5995, 0.7401, 0.868], ["O", 0.6554, 0.1706, 0.0574], ["O", 0.6992, 0.595, 0.8862], ["Mg", 0.4196, 0.6594, 0.2303], ["O", 0.3148, 0.3875, 0.8502], ["Mg", 0.8377, 0.3847, 0.086], ["O", 0.991, 0.0268, 0.0753], ["O", 0.2804, 0.167, 0.7892], ["O", 0.2751, 0.8563, 0.7167], ["Al", 0.6773, 0.6517, 0.1273], ["Al", 0.097, 0.0205, 0.1805], ["O", 0.3517, 0.3146, 0.3971], ["O", 0.674, 0.9435, 0.3761], ["O", 0.2829, 0.1147, 0.5541], ["Al", 0.3467, 0.2059, 0.6607], ["Al", 0.8225, 0.6497, 0.8181], ["O", 0.441, 0.5054, 0.6354], ["Al", 0.1296, 0.4858, 0.1504], ["Al", 0.6248, 0.0845, 0.4055], ["O", 0.5941, 0.9281, 0.9036], ["O", 0.8997, 0.8862, 0.5238], ["O", 0.7257, 0.9874, 0.67], ["O", 0.6694, 0.4053, 0.5578], ["O", 0.4609, 0.0274, 0.7205], ["Mg", 0.0871, 0.6439, 0.8063], ["Mg", 0.8296, 0.2084, 0.8239], ["O", 0.2073, 0.9223, 0.1372], ["Mg", 0.1313, 0.1113, 0.7651], ["O", 0.4721, 0.1026, 0.4138], ["Al", 0.768, 0.2894, 0.5289], ["Al", 0.6066, 0.9019, 0.0477], ["O", 0.7306, 0.6969, 0.5304], ["Mg", 0.2192, 0.2582, 0.4781], ["Mg", 0.6007, 0.1174, 0.6787], ["O", 0.0837, 0.9652, 0.322], ["O", 0.4751, 0.3603, 0.2318], ["Al", 0.7454, 0.8903, 0.2533], ["O", 0.5953, 0.4154, 0.7826], ["O", 0.2303, 0.3769, 0.1926], ["Al", 0.5455, 0.3917, 0.6451], ["Al", 0.3426, 0.4141, 0.2855], ["O", 0.9332, 0.4678, 0.54], ["Al", 0.4041, 0.7911, 0.4599], ["Mg", 0.4568, 0.0301, 0.8816], ["Al", 0.3973, 0.6346, 0.7125], ["O", 0.4921, 0.7374, 0.357], ["O", 0.2029, 0.2466, 0.0075], ["O", 0.0655, 0.5098, 0.2882], ["O", 0.6162, 0.1867, 0.294], ["Al", 0.9872, 0.7591, 0.5322], ["O", 0.3169, 0.9079, 0.3968], ["O", 0.8622, 0.2221, 0.1823], ["Al", 0.3757, 0.0169, 0.4831], ["O", 0.3679, 0.171, 0.2021], ["O", 0.1258, 0.8127, 0.4934], ["O", 0.6243, 0.7559, 0.0367], ["O", 0.478, 0.9615, 0.108], ["O", 0.7232, 0.7368, 0.2502], ["Mg", 0.9021, 0.7067, 0.2587], ["O", 0.2384, 0.5866, 0.7236], ["O", 0.348, 0.6942, 0.5566], ["O", 0.2522, 0.3304, 0.6273], ["Al", 0.9488, 0.9521, 0.3918], ["O", 0.5568, 0.3822, 0.9984], ["O", 0.9487, 0.6338, 0.8984], ["Al", 0.0433, 0.448, 0.4366], ["O", 0.8163, 0.3038, 0.3908], ["Mg", 0.5071, 0.1261, 0.1166], ["O", 0.8435, 0.0521, 0.9075], ["O", 0.0117, 0.1857, 0.8594], ["Al", 0.4266, 0.885, 0.6907], ["Mg", 0.0567, 0.3332, 0.9277], ["O", 0.0102, 0.6856, 0.1328], ["O", 0.0735, 0.305, 0.4221], ["O", 0.1926, 0.7328, 0.2895]]}, "run_times": ["r²SCAN and HSE06 on the channel's crystal in our DFT code (8 atoms): 26 s on 16 vCPUs (Intel Xeon).", "melt, quench and vibrations of the glass with PET-MAD, 6 runs (131 atoms): 1,795 to 3,274 s each on 4 vCPUs (AMD EPYC, Intel Xeon).", "r²SCAN relaxation of the glass in our DFT code, 6 runs (131 atoms): 74 to 202 s each on 16 vCPUs (AMD EPYC, Intel Xeon).", "levels of the glass in our DFT code, once with HSE06 and twice with dielectric-dependent PBE0, 6 runs (131 atoms): 227 to 406 s each on 16 vCPUs (AMD EPYC).", "melt and quench of the insulator on the channel with PET-MAD, 10 runs (242 atoms): 695 to 1,437 s each on 16 vCPUs (AMD EPYC, Intel Xeon).", "r²SCAN relaxation of the stack in our DFT code, 10 runs (242 atoms): 74 to 176 s each on 16 vCPUs (AMD EPYC)."]}